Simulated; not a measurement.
{"film": "amorphous InGaZnO₄", "defect": "one added H", "method": "Plane-wave PAW DFT in VASP 6.6.1, with the potentials In_d, Ga_d_GW, Zn, O and H, at 450 eV, in a periodic amorphous cell of about 72 metal atoms, made self-consistent at the one k-point (¼, ¼, ¼). Each run begins with a rough one in PBEsol, which in a charged cell gives a BRMIX warning, as it starts from neutral atoms. Every run is a single point at a structure that r²SCAN relaxed in our DFT code, in a cell that a learned potential had quenched. A defect's structure is a minimum from a search about one site. It needn't be the lowest there, nor its charge the stable one. The cell has one defect for about 100 O, and a uniform background cancels any charge. Its O are matched to the perfect film's by the least movement, which also names any vacant site, and a distance from the defect is from the nearest of that site and its H. The O K edge is the absorption of X-rays by one O's 1s electron, in the dipole approximation, as the mean of three polarisations. The cell is made self-consistent, without spin, with a whole 1s electron or half of one taken from that O and from the cell, in the meta-GGA r²SCAN or LAK. With that density held, the empty levels are found at four special k-points. A line's energy is its level, plus the cost in total energy of the whole hole in the same functional, plus one constant for each method, which puts crystalline ZnO's highest peak at 537.6 eV, the median of seven published spectra, which span 1.1 eV. Lines are Gaussians, 1 eV wide at half height, and there are no vibrations or excitations of a second electron. Everything is for 528 to 548 eV. The edge is where the cross-section first reaches 0.25 Mb, the mean energy is weighted by it, and a peak is a maximum that stands out by 3% of the highest. An initial-state shift is the depth of r²SCAN's 1s level with no hole, less the mean in the perfect cell. For that, the levels of the half of the atoms that lie furthest from the defect are aligned with the perfect cell's. The O is the hydroxyl's, or at a vacancy the one within 4 Å whose level the vacancy changes most, up or down. It's compared with the O at the same site of the perfect film. A film's spectrum would be the mean over all its O. The initial-state shifts aren't corrected for the charged defect's periodic images or background. In, Ga and Zn count as bonded to O within 2.65, 2.35 and 2.5 Å, and to H within 2.45, 2.2 and 2.25, and H to O within 1.3.", "film's_making": "The film is modelled by 8 cubic, periodic and stoichiometric cells of 168 atoms, with no surface and no hydrogen of their own. A learned potential cooled each from a melt, at 10 K/ps from 1,900 to 700 K, at no pressure. r²SCAN relaxed the cells to zero pressure, though a cube keeps a shear stress of about 1 GPa, and aged them: it put a vacancy (neutral, and +2) or a proton at each O, or a hydride beside each metal atom, relaxed, undid that and relaxed again, and kept any form that was over 0.04 eV lower with no O–O or metal–metal bond. A wider search can still find lower ones. A sputtered or ALD film isn't made so, and its structure may differ.", "known_errors": "At three sites in r²SCAN with a whole hole, a 3×3×3 mesh in place of the four k-points changed the cross-section by 1% on average, and moved the edge and peaks by at most 0.1 eV, though a faint peak can come or go. No larger cell was tried, and no second code has repeated a spectrum.", "lab_check": "Six measured peaks of crystalline β-Ga₂O₃, In₂O₃ and Mg(OH)₂ were compared with our nearest ones. On the scale that we had fixed beforehand, from the highest peaks of ZnO and MgO, r²SCAN's with a whole hole were 1.0 eV off on average, or 30% of the peaks' spacing, which misses our bar of 15%. That matched different peaks of MgO, so after seeing the spectra we set the scale here on ZnO alone. On it the miss is 0.5 eV (15%) with a whole hole in either functional, which is no fresh test. Half a hole does as well on the oxides, but gives no separate first peak in the hydroxide. The heights weren't checked, and we found no measured spectrum of a film like these or of a defect.", "series": "O K edges: added H atoms in amorphous InGaZnO₄", "cell": {"name": "cell 6, site 119", "atoms_with_no_defect": "In24 Ga24 Zn24 O96", "side_Å": 12.75, "film's_density_g/cm³": 5.84}, "charge": "+1", "hydrogen_is": "a hydroxyl", "atoms_within_4_Å_of_the_defect_or_described_below,_by_their_numbers_in_this_cell,_xyz_in_Å": "H 168: 0.00 0.00 0.00; O 87: 0.60 0.34 0.77; O 105: -0.89 -0.69 -0.97; Ga 25: 0.33 -0.93 2.10; Zn 58: -0.20 0.59 -2.57; O 128: -0.41 2.26 -1.39; In 17: 2.76 0.19 0.60; O 77: -0.06 -2.54 1.32; In 3: -2.77 0.20 -0.93; In 7: -0.74 -2.82 -0.70; O 119: -2.49 1.70 0.65; O 74: -1.63 -0.59 2.66; Zn 52: -1.98 1.29 2.44; O 123: 2.29 -1.35 2.13; In 1: -0.93 3.28 0.38; O 96: 2.65 2.09 -0.69; O 111: 3.34 -0.53 -1.26; O 143: -0.43 2.69 2.37; Ga 35: 1.28 2.98 -1.69; O 134: 1.16 -3.14 -1.66; O 131: 0.67 0.00 3.71; O 84: -2.08 1.02 -3.01; Ga 47: 1.08 1.75 3.21; O 122: 2.52 1.95 2.13; O 140: 1.63 1.78 -3.17", "about_this_form": ["The film doesn't go back once this defect is undone, so its changes include a lasting rearrangement."], "O": "atom 87", "is": "a hydroxyl's O", "neighbours_(and_how_many_O_each_metal_has)": "Ga at 1.86 Å (5 O), In at 2.17 Å (6 O); H at 1.035 Å", "from_the_defect_Å": 1.03, "in_the_perfect_film": "Ga at 1.80 Å (4 O), Ga at 1.98 Å (5 O), In at 2.15 Å (6 O)", "moved_from_there_Å": 0.51, "initial-state_shift_in_r²SCAN_eV": 0.04, "of_which_the_change_from_the_perfect_film_eV": 0.31, "absorption_in_the_perfect_film": {"cross-section_in_Mb_at_every_0.5_eV_from_528_eV": {"r²SCAN, whole hole": "0.00 0.00 0.00 0.00 0.00 0.01 0.04 0.09 0.20 0.39 0.69 0.91 0.97 0.96 0.89 0.79 0.74 0.74 0.76 0.81 0.74 0.58 0.51 0.52 0.62 0.73 0.70 0.59 0.50 0.41 0.36 0.40 0.42 0.39 0.36 0.33 0.29 0.29 0.32 0.34 0.35", "r²SCAN, half a hole": "0.00 0.00 0.00 0.00 0.01 0.03 0.05 0.10 0.19 0.36 0.58 0.74 0.87 0.94 0.99 0.94 0.87 0.87 0.95 0.95 0.80 0.67 0.62 0.67 0.83 0.92 0.89 0.79 0.64 0.53 0.51 0.52 0.48 0.45 0.42 0.37 0.35 0.37 0.38 0.39 0.39", "LAK, whole hole": "0.00 0.00 0.00 0.00 0.00 0.01 0.05 0.11 0.22 0.41 0.68 0.86 0.92 0.92 0.86 0.78 0.73 0.72 0.74 0.78 0.72 0.56 0.50 0.50 0.57 0.68 0.68 0.58 0.49 0.40 0.35 0.38 0.42 0.40 0.35 0.32 0.29 0.28 0.32 0.34 0.35"}, "peaks_in_eV_(and_Mb)": {"r²SCAN, whole hole": "534.1 (0.97), 537.5 (0.81), 540.6 (0.73), 543.9 (0.42)", "r²SCAN, half a hole": "535.0 (0.99), 537.2 (0.97), 540.5 (0.92)", "LAK, whole hole": "534.2 (0.93), 537.5 (0.78), 540.7 (0.69), 544.1 (0.42)"}, "edge_eV": {"r²SCAN, whole hole": 532.17, "r²SCAN, half a hole": 532.21, "LAK, whole hole": 532.11}, "mean_energy_eV": {"r²SCAN, whole hole": 538.66, "r²SCAN, half a hole": 539.0, "LAK, whole hole": 538.64}}, "absorption_with_the_defect": {"cross-section_in_Mb_at_every_0.5_eV_from_528_eV": {"r²SCAN, whole hole": "0.00 0.00 0.00 0.00 0.00 0.00 0.00 0.01 0.04 0.08 0.18 0.35 0.51 0.57 0.61 0.67 0.73 0.67 0.63 0.73 0.83 0.91 1.10 1.30 1.45 1.49 1.30 0.91 0.59 0.44 0.38 0.37 0.38 0.36 0.32 0.31 0.30 0.28 0.26 0.26 0.28", "r²SCAN, half a hole": "0.00 0.00 0.00 0.00 0.00 0.00 0.01 0.03 0.05 0.10 0.21 0.35 0.46 0.49 0.47 0.52 0.65 0.73 0.76 0.76 0.77 0.84 0.84 0.79 0.78 0.97 1.51 1.89 1.57 1.02 0.78 0.70 0.60 0.49 0.44 0.42 0.40 0.36 0.33 0.32 0.32", "LAK, whole hole": "0.00 0.00 0.00 0.00 0.00 0.00 0.00 0.01 0.03 0.08 0.16 0.32 0.47 0.54 0.59 0.64 0.72 0.69 0.64 0.72 0.81 0.88 1.09 1.32 1.41 1.40 1.25 0.93 0.62 0.46 0.39 0.36 0.37 0.37 0.33 0.31 0.30 0.27 0.26 0.26 0.27"}, "peaks_in_eV_(and_Mb)": {"r²SCAN, whole hole": "536.0 (0.73), 540.4 (1.50)", "r²SCAN, half a hole": "538.8 (0.85), 541.5 (1.89)", "LAK, whole hole": "536.1 (0.73), 540.1 (1.42)"}, "edge_eV": {"r²SCAN, whole hole": 533.24, "r²SCAN, half a hole": 533.15, "LAK, whole hole": 533.31}, "mean_energy_eV": {"r²SCAN, whole hole": 539.63, "r²SCAN, half a hole": 540.3, "LAK, whole hole": 539.67}}, "change_from_the_perfect_film_eV": {"edge": {"r²SCAN, whole hole": 1.07, "r²SCAN, half a hole": 0.95, "LAK, whole hole": 1.2}, "mean energy": {"r²SCAN, whole hole": 0.97, "r²SCAN, half a hole": 1.3, "LAK, whole hole": 1.03}}, "run_times": ["r²SCAN ground state, with core levels and field gradients, in VASP, 2 runs (168 to 169 atoms): 497 to 874 s each on 16 vCPUs (AMD EPYC, Intel Xeon).", "r²SCAN single point with a core hole, and its absorption at that density, in VASP, 2 runs (168 to 169 atoms): 1,551 to 2,022 s each on 16 vCPUs (AMD EPYC).", "r²SCAN single point with half a core hole, and its absorption at that density, in VASP, 2 runs (168 to 169 atoms): 2,019 to 2,692 s each on 16 vCPUs (AMD EPYC).", "LAK single point with a core hole, and its absorption at that density, in VASP, 2 runs (168 to 169 atoms): 1,890 to 2,931 s each on 16 vCPUs (AMD EPYC, Intel Xeon).", "LAK ground state, with core levels and field gradients, in VASP, 2 runs (168 to 169 atoms): 847 to 1,069 s each on 16 vCPUs (AMD EPYC)."]}